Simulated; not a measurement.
{"formula": "BaCaZn2Ge2", "space_group": "P-3m1", "property": "optical response and colour of a metal", "method": {"name": "r²SCAN", "program": "dft", "known_error": "In our tests on 21 metals, its reflectance near 633 nm missed the measured one by 4 percentage points in the median, but by 19 to 28 in copper, TiN and AuAl₂, and in an earlier test by 38 in VN."}, "notes": ["The spectrum is that of independent particles, without local fields or spin–orbit coupling. The free electrons' damping isn't calculated, but taken as 0.1 eV. The transitions between bands are smeared by 0.1 eV, and their lifetimes, which would smooth peaks and dips, are left out.", "A reflectance is a flat surface's at normal incidence, and the colour is that of its mirror reflection in daylight. They and ε are means over polarisations. The film is free-standing and has that mean ε, and the sunlight is AM1.5G. The sphere is far smaller than the wavelength, and a value for a range is a mean over photon energy. The dip is the lowest clear local minimum from 390 to 750 nm, and its place is only rough.", "The lowest plasmon is taken as the first energy at which ε₁ rises through zero with an ε₂ under 2, or under 5 if that zero is sharp. The strongest peak of energy loss can lie far higher. Over 8 eV ε₁ often grazes zero, so the plasmon can be many eV wide, and another zero could have counted. Its energy hasn't been tested against measurement."], "structure": {"cell": {"a": 4.349, "c": 8.929}, "sites": [["Ba", "1a", 0, 0, 0], ["Ca", "1b", 0, 0, 0.5], ["Zn", "2d", "1/3", "2/3", 0.2829], ["Ge", "2d", "1/3", "2/3", 0.728]], "relaxed_in": "r²SCAN", "starting_structure": "a calculated one from the Open Quantum Materials Database"}, "values": {"unscreened_plasma_energy_of_free_electrons_eV": 1.55, "least_unscreened_plasma_energy_over_polarisations_eV": 0.85, "polarisation_of_plasmon_and_onset": "across c", "lowest_plasmon_eV": 11.46, "interband_onset_eV": null, "reflectance_percent": {"450 nm": 43, "550 nm": 49, "633 nm": 53, "650 nm": 54}, "permittivity_at_633_nm": {"ε1": 5.1, "ε2": 24}, "dip_in_reflectance": {"wavelength_nm": 410, "reflectance_percent": 37}, "interband_ε2": {"0.5 eV": 10, "0.75 eV": 9.0, "1 eV": 7.9, "1.25 eV": 11, "1.5 eV": 21, "2 eV": 23, "3 eV": 9.7, "5 eV": 6.7}, "colour_CIELAB": {"L*": 76, "a*": -1, "b*": 8, "C*": 8}, "sunlight_absorbed_by_an_opaque_piece_percent": 53, "daylight_through_a_10_nm_film_percent": 23, "width_of_hyperbolic_range_eV": 0.0, "absorption_of_a_small_sphere_in_water_um2_per_um3": {"400 to 700 nm": 16, "700 to 1350 nm": 2.7}, "mean_interband_ε2_from_800_to_2500_nm": 11}, "ground_state": {"method": "r²SCAN", "program": "dft", "energy_above_hull_meV_per_atom": 0, "magnetic_order": "none"}, "notes_on_the_results": {"notes": ["The free electrons' plasma energy is 1.55 eV (1.8 across c and 0.8 along c). The plasmon is given for light polarised across c, where the crystal conducts best. That polarisation's ε₁ first rises through zero at 0.34 eV, but with an ε₂ of 21 that is too damped to count as a plasmon. The lowest zero that is sharp, or has little loss, is the plasmon at 11.46 eV.", "Up to 8 eV, the mean ε₂ of the transitions between bands has local peaks of 27 at 1.8 eV and 14 at 3.5 eV. For light polarised across c, the ε₂ of the transitions between bands is already over 1 at 0.3 eV, the lowest energy that is looked at, so no onset is given. A clear window, in which it stays under 1 just above the plasmon, is looked for only where the plasmon lies under 5 eV.", "At 633 nm, by axis, ε is 7.7 + 28i across c and −0.20 + 15i along c. Depending on the polarisation, it reflects 56% across c and 49% along c, a contrast of 7 points.", "The absorption of a small sphere of it in water has no strong, clear peak between 0.5 and 5 eV, but rises to 71 μm² per μm³ by 5 eV. The sphere's plasmon needs ε₁ near −3.5 and a small ε₂.", "From 3.48 eV to 5.63 eV, ε₁ is negative for one polarisation and positive for another, and that is the widest of several such stretches. But to count as hyperbolic it has to be larger in size than ε₂ in both, and no such range is 0.05 eV wide. Within that stretch it comes nearest at 4.12 eV, where ε is −4.5 + 11i across c and 2.7 + 6.4i along c."]}, "run_times": {"this_property": ["r²SCAN single point with independent-particle optics (6 atoms, 500 k-points, 52 empty bands): 21 min on 4 vCPUs (AMD EPYC)."]}}